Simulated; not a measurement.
{"material": "monolayer SnS₂ on Ag(100)", "family": "contacts to monolayer semiconductors", "design": {"channel": "SnS2", "contact": "Ag", "face": "(100)"}, "system": "monolayer SnS₂ on Ag(100)", "channel": "SnS₂", "contact": "Ag", "contact_structure": "fcc", "contact_face": "(100)", "method": "One unstrained sheet on a slab of the contact, relaxed in r²SCAN+rVV10 by our DFT code, with 0.1 eV of Gaussian smearing, from a structure that the learned potential PET-MAD had chosen and relaxed. The free sheet's HSE06 band edges, with spin–orbit shifts from r²SCAN in VASP, are placed by the electrostatic potential at the sheet's innermost atoms. The values are the cells' weighted mean.", "check_against_measurements": {"summary": "Against published spectra of 18 monolayers on clean conductors (such as those of Bruix et al.), hole barriers were 0.20 eV off (root mean square, and 0.64 at worst), and the change from one channel to another 0.13 eV off, while three monolayer transistors' electron barriers (Xing et al. and Liu et al.) were 0.16 to 0.63 eV under the calculated ones. The change from one contact to another is much less sure: in those spectra it was 0.23 eV off, no better than predicting no change (0.20), and in devices, mostly of thicker flakes that were calculated as one sheet, it was 0.34 eV off against 0.42, a gain that rests on one laboratory's series, with only 5 of 14 large calculated changes measured at half their size or more. One more measured contact gave no result, as its relaxation didn't settle. A later comparison, with one spectrum each of MoSSe, WSSe, PtTe₂, phosphorene, arsenene and PbI₂ (such as that of Sakano et al.), was worse: their hole barriers were 0.38 eV off (0.73 for phosphorene), and a change of channel 0.41 eV, against 0.73 for predicting none. Beyond those, only the dichalcogenides of Mo and W, PtSe₂, InSe and GaSe were compared. The other properties, the metallic compounds and most of the other contacts weren't.", "properties": {"electron barrier": {"bar": "missed, with an error of 0.23 eV in a change of contact in spectra, against 0.20 for predicting no change, though it met the bar in devices and, over all the spectra, for a change of channel", "least_change_taken_as_resolved": "0.45 eV"}, "hole barrier": {"bar": "missed, with an error of 0.23 eV in a change of contact in spectra, against 0.20 for predicting no change, though it met the bar in devices and, over all the spectra, for a change of channel", "least_change_taken_as_resolved": "0.45 eV"}}, "failed": {"a barrier's change between two contacts, against spectra": "an error in a change of 0.23 eV, against a bar of 0.40 and 0.20 for predicting no change, though it beat that against devices"}}, "limits": "This is an ideal, clean and static contact to an undoped sheet, unlike a metal that is evaporated straight onto one. The free sheet's edges are moved rigidly, which leaves out the contact's screening of the gap and the mixing of their states. Barriers read from transistors can be far lower. Only pure Fe, Co and Ni have spin, and no charge density wave is looked for, though a contact's free top layer can relax into one. The sheet can shift one thin slab's work function by up to about 0.3 eV.", "caution": "Some of these results are doubtful; see the notes after them.", "definitions": "The electron barrier is the sheet's conduction edge less the Fermi level, and the hole barrier the Fermi level less its valence edge. The spacing is between the two facing planes of atoms. The work of separation parts the two without letting either relax.", "free_sheet": {"structure": "1T", "lattice_A": [3.655, 3.655], "ionisation_energy_eV": 7.399, "electron_affinity_eV": 4.935}, "values": {"electron_barrier_eV": 0.142, "hole_barrier_eV": 2.321, "work_function_of_slab_underside_eV": 4.323, "vacuum_level_change_on_adding_sheet_eV": 0.752, "rigid_work_of_separation_J_per_m2": 0.991, "spacing_between_outer_planes_A": 2.315}, "cells": [{"contact_thickness": "5 planes", "contact_strains": [0.0223, -0.0384], "area_A2": 138.85, "weight": 0.5, "values": {"electron_barrier_eV": 0.151, "hole_barrier_eV": 2.312, "work_function_of_slab_underside_eV": 4.318, "vacuum_level_change_on_adding_sheet_eV": 0.763, "rigid_work_of_separation_J_per_m2": 0.997, "spacing_between_outer_planes_A": 2.313}, "largest_force_eV_per_A": 0.015, "structure_from_learned_potential": {"cell_A": [[-0.0, 6.331, 0.0], [-21.931, 0.0, 0.0], [0.0, 0.0, 27.867]], "symbols": ["Sn", "S", "S", "Sn", "S", "S", "Sn", "S", "S", "Sn", "S", "S", "Sn", "S", "S", "Sn", "S", "S", "Sn", "S", "S", "Sn", "S", "S", "Sn", "S", "S", "Sn", "S", "S", "Sn", "S", "S", "Sn", "S", "S", "Ag", "Ag", "Ag", "Ag", "Ag", "Ag", "Ag", "Ag", "Ag", "Ag", "Ag", "Ag", "Ag", "Ag", "Ag", "Ag", "Ag", "Ag", "Ag", "Ag", "Ag", "Ag", "Ag", "Ag", "Ag", "Ag", "Ag", "Ag", "Ag", "Ag", "Ag", "Ag", "Ag", "Ag", "Ag", "Ag", "Ag", "Ag", "Ag", "Ag", "Ag", "Ag", "Ag", "Ag", "Ag", "Ag", "Ag", "Ag", "Ag", "Ag", "Ag", "Ag", "Ag", "Ag", "Ag", "Ag", "Ag", "Ag", "Ag", "Ag", "Ag", "Ag", "Ag", "Ag", "Ag", "Ag", "Ag", "Ag", "Ag", "Ag", "Ag", "Ag", "Ag", "Ag", "Ag", "Ag", "Ag", "Ag", "Ag", "Ag", "Ag", "Ag", "Ag", "Ag", "Ag"], "positions_A": [[-30.148, 5.508, 19.417], [-30.156, 7.616, 20.867], [-28.324, 6.56, 17.887], [-31.966, 8.652, 19.372], [-31.998, 10.769, 20.823], [-30.118, 9.719, 17.863], [-26.484, 5.49, 19.39], [-26.481, 7.604, 20.844], [-24.715, 6.534, 17.786], [-28.318, 8.673, 19.419], [-28.314, 10.783, 20.866], [-26.525, 9.715, 17.839], [-22.842, 5.491, 19.336], [-22.819, 7.593, 20.793], [-21.057, 6.535, 17.732], [-24.659, 8.653, 19.373], [-24.652, 10.766, 20.823], [-22.882, 9.688, 17.779], [-19.182, 5.446, 19.247], [-19.193, 7.555, 20.712], [-17.365, 6.485, 17.598], [-21.016, 8.64, 19.293], [-20.998, 10.745, 20.744], [-19.246, 9.683, 17.651], [-15.554, 5.458, 19.251], [-15.531, 7.563, 20.717], [-13.659, 6.526, 17.724], [-17.364, 8.606, 19.25], [-17.364, 10.728, 20.708], [-15.489, 9.667, 17.655], [-11.868, 5.469, 19.309], [-11.899, 7.586, 20.761], [-9.993, 6.545, 17.791], [-13.718, 8.631, 19.272], [-13.721, 10.741, 20.723], [-11.821, 9.7, 17.758], [-2.582, 5.215, 15.356], [-1.297, 2.608, 15.32], [-0.01, 0.007, 15.312], [-5.161, 4.093, 15.344], [-3.873, 1.488, 15.364], [-9.038, 5.585, 15.351], [-7.746, 2.981, 15.336], [-6.451, 0.369, 15.333], [-11.601, 4.455, 15.334], [-10.322, 1.85, 15.347], [-15.477, 5.969, 15.347], [-14.178, 3.362, 15.333], [-12.884, 0.742, 15.315], [-18.052, 4.833, 15.365], [-16.764, 2.232, 15.348], [-20.65, 3.735, 15.354], [-19.343, 1.119, 15.373], [-1.935, 0.745, 13.282], [-0.645, 4.469, 13.282], [-21.286, 1.862, 13.282], [-4.515, 5.959, 13.282], [-3.225, 3.352, 13.282], [-8.386, 1.117, 13.282], [-7.095, 4.841, 13.282], [-5.805, 2.234, 13.282], [-10.966, 0.0, 13.282], [-9.676, 3.724, 13.282], [-14.836, 1.49, 13.282], [-13.546, 5.214, 13.282], [-12.256, 2.607, 13.282], [-17.416, 0.372, 13.282], [-16.126, 4.096, 13.282], [-19.996, 5.586, 13.282], [-18.706, 2.979, 13.282], [-1.29, 2.607, 11.17], [0.0, 0.0, 11.17], [-20.641, 3.724, 11.17], [-3.87, 1.49, 11.17], [-2.58, 5.214, 11.17], [-7.74, 2.979, 11.17], [-6.45, 0.372, 11.17], [-5.16, 4.096, 11.17], [-10.321, 1.862, 11.17], [-9.03, 5.586, 11.17], [-14.191, 3.352, 11.17], [-12.901, 0.745, 11.17], [-11.611, 4.469, 11.17], [-16.771, 2.234, 11.17], [-15.481, 5.959, 11.17], [-19.351, 1.117, 11.17], [-18.061, 4.841, 11.17], [-0.645, 4.469, 9.059], [-21.286, 1.862, 9.059], [-19.996, 5.586, 9.059], [-3.225, 3.352, 9.059], [-1.935, 0.745, 9.059], [-7.095, 4.841, 9.059], [-5.805, 2.234, 9.059], [-4.515, 5.959, 9.059], [-9.676, 3.724, 9.059], [-8.386, 1.117, 9.059], [-13.546, 5.214, 9.059], [-12.256, 2.607, 9.059], [-10.966, 0.0, 9.059], [-16.126, 4.096, 9.059], [-14.836, 1.49, 9.059], [-18.706, 2.979, 9.059], [-17.416, 0.372, 9.059], [0.0, 0.0, 7.0], [-20.641, 3.724, 7.0], [-19.351, 1.117, 7.0], [-2.58, 5.214, 7.0], [-1.29, 2.607, 7.0], [-6.45, 0.372, 7.0], [-5.16, 4.096, 7.0], [-3.87, 1.49, 7.0], [-9.03, 5.586, 7.0], [-7.74, 2.979, 7.0], [-12.901, 0.745, 7.0], [-11.611, 4.469, 7.0], [-10.321, 1.862, 7.0], [-15.481, 5.959, 7.0], [-14.191, 3.352, 7.0], [-18.061, 4.841, 7.0], [-16.771, 2.234, 7.0]]}, "structure_after_dft": {"cell_A": [[-0.0, 6.331, 0.0], [-21.931, 0.0, 0.0], [0.0, 0.0, 27.867]], "symbols": ["Sn", "S", "S", "Sn", "S", "S", "Sn", "S", "S", "Sn", "S", "S", "Sn", "S", "S", "Sn", "S", "S", "Sn", "S", "S", "Sn", "S", "S", "Sn", "S", "S", "Sn", "S", "S", "Sn", "S", "S", "Sn", "S", "S", "Ag", "Ag", "Ag", "Ag", "Ag", "Ag", "Ag", "Ag", "Ag", "Ag", "Ag", "Ag", "Ag", "Ag", "Ag", "Ag", "Ag", "Ag", "Ag", "Ag", "Ag", "Ag", "Ag", "Ag", "Ag", "Ag", "Ag", "Ag", "Ag", "Ag", "Ag", "Ag", "Ag", "Ag", "Ag", "Ag", "Ag", "Ag", "Ag", "Ag", "Ag", "Ag", "Ag", "Ag", "Ag", "Ag", "Ag", "Ag", "Ag", "Ag", "Ag", "Ag", "Ag", "Ag", "Ag", "Ag", "Ag", "Ag", "Ag", "Ag", "Ag", "Ag", "Ag", "Ag", "Ag", "Ag", "Ag", "Ag", "Ag", "Ag", "Ag", "Ag", "Ag", "Ag", "Ag", "Ag", "Ag", "Ag", "Ag", "Ag", "Ag", "Ag", "Ag", "Ag", "Ag"], "positions_A": [[-30.162, 5.504, 19.349], [-30.166, 7.617, 20.799], [-28.354, 6.557, 17.818], [-31.968, 8.65, 19.295], [-32.011, 10.77, 20.745], [-30.128, 9.714, 17.797], [-26.508, 5.489, 19.292], [-26.502, 7.598, 20.757], [-24.761, 6.526, 17.693], [-28.339, 8.668, 19.343], [-28.324, 10.785, 20.786], [-26.562, 9.707, 17.766], [-22.864, 5.486, 19.252], [-22.834, 7.606, 20.686], [-21.12, 6.531, 17.625], [-24.684, 8.652, 19.29], [-24.685, 10.768, 20.734], [-22.936, 9.673, 17.698], [-19.192, 5.429, 19.083], [-19.279, 7.502, 20.587], [-17.35, 6.42, 17.36], [-21.036, 8.628, 19.159], [-20.999, 10.719, 20.601], [-19.333, 9.658, 17.475], [-15.573, 5.449, 19.133], [-15.472, 7.53, 20.626], [-13.634, 6.539, 17.634], [-17.372, 8.588, 19.169], [-17.386, 10.76, 20.601], [-15.407, 9.687, 17.514], [-11.874, 5.464, 19.213], [-11.908, 7.591, 20.654], [-9.984, 6.537, 17.709], [-13.726, 8.626, 19.16], [-13.732, 10.727, 20.603], [-11.799, 9.692, 17.674], [-2.589, 5.214, 15.357], [-1.316, 2.61, 15.297], [-0.018, 0.016, 15.271], [-5.16, 4.088, 15.331], [-3.879, 1.483, 15.378], [-9.027, 5.59, 15.353], [-7.749, 2.987, 15.32], [-6.453, 0.37, 15.307], [-11.582, 4.46, 15.32], [-10.311, 1.85, 15.356], [-15.463, 5.952, 15.346], [-14.15, 3.361, 15.305], [-12.877, 0.743, 15.289], [-18.059, 4.817, 15.358], [-16.752, 2.221, 15.358], [-20.681, 3.748, 15.33], [-19.349, 1.131, 15.408], [-1.935, 0.745, 13.289], [-0.645, 4.469, 13.289], [-21.286, 1.862, 13.289], [-4.515, 5.959, 13.289], [-3.225, 3.352, 13.289], [-8.386, 1.117, 13.289], [-7.095, 4.841, 13.289], [-5.805, 2.234, 13.289], [-10.966, 0.0, 13.289], [-9.676, 3.724, 13.289], [-14.836, 1.49, 13.289], [-13.546, 5.214, 13.289], [-12.256, 2.607, 13.289], [-17.416, 0.372, 13.289], [-16.126, 4.096, 13.289], [-19.996, 5.586, 13.289], [-18.706, 2.979, 13.289], [-1.29, 2.607, 11.205], [0.0, 0.0, 11.205], [-20.641, 3.724, 11.205], [-3.87, 1.49, 11.205], [-2.58, 5.214, 11.205], [-7.74, 2.979, 11.205], [-6.45, 0.372, 11.205], [-5.16, 4.096, 11.205], [-10.321, 1.862, 11.205], [-9.03, 5.586, 11.205], [-14.191, 3.352, 11.205], [-12.901, 0.745, 11.205], [-11.611, 4.469, 11.205], [-16.771, 2.234, 11.205], [-15.481, 5.959, 11.205], [-19.351, 1.117, 11.205], [-18.061, 4.841, 11.205], [-0.645, 4.469, 9.135], [-21.286, 1.862, 9.135], [-19.996, 5.586, 9.135], [-3.225, 3.352, 9.135], [-1.935, 0.745, 9.135], [-7.095, 4.841, 9.135], [-5.805, 2.234, 9.135], [-4.515, 5.959, 9.135], [-9.676, 3.724, 9.135], [-8.386, 1.117, 9.135], [-13.546, 5.214, 9.135], [-12.256, 2.607, 9.135], [-10.966, 0.0, 9.135], [-16.126, 4.096, 9.135], [-14.836, 1.49, 9.135], [-18.706, 2.979, 9.135], [-17.416, 0.372, 9.135], [0.0, 0.0, 7.102], [-20.641, 3.724, 7.102], [-19.351, 1.117, 7.102], [-2.58, 5.214, 7.102], [-1.29, 2.607, 7.102], [-6.45, 0.372, 7.102], [-5.16, 4.096, 7.102], [-3.87, 1.49, 7.102], [-9.03, 5.586, 7.102], [-7.74, 2.979, 7.102], [-12.901, 0.745, 7.102], [-11.611, 4.469, 7.102], [-10.321, 1.862, 7.102], [-15.481, 5.959, 7.102], [-14.191, 3.352, 7.102], [-18.061, 4.841, 7.102], [-16.771, 2.234, 7.102]]}}, {"contact_thickness": "6 planes", "contact_strains": [0.0223, -0.0384], "area_A2": 138.85, "weight": 0.5, "values": {"electron_barrier_eV": 0.133, "hole_barrier_eV": 2.33, "work_function_of_slab_underside_eV": 4.328, "vacuum_level_change_on_adding_sheet_eV": 0.741, "rigid_work_of_separation_J_per_m2": 0.985, "spacing_between_outer_planes_A": 2.318}, "largest_force_eV_per_A": 0.038, "structure_from_learned_potential": {"cell_A": [[-0.0, 6.331, 0.0], [-21.931, 0.0, 0.0], [0.0, 0.0, 29.972]], "symbols": ["Sn", "S", "S", "Sn", "S", "S", "Sn", "S", "S", "Sn", "S", "S", "Sn", "S", "S", "Sn", "S", "S", "Sn", "S", "S", "Sn", "S", "S", "Sn", "S", "S", "Sn", "S", "S", "Sn", "S", "S", "Sn", "S", "S", "Ag", "Ag", "Ag", "Ag", "Ag", "Ag", "Ag", "Ag", "Ag", "Ag", "Ag", "Ag", "Ag", "Ag", "Ag", "Ag", "Ag", "Ag", "Ag", "Ag", "Ag", "Ag", "Ag", "Ag", "Ag", "Ag", "Ag", "Ag", "Ag", "Ag", "Ag", "Ag", "Ag", "Ag", "Ag", "Ag", "Ag", "Ag", "Ag", "Ag", "Ag", "Ag", "Ag", "Ag", "Ag", "Ag", "Ag", "Ag", "Ag", "Ag", "Ag", "Ag", "Ag", "Ag", "Ag", "Ag", "Ag", "Ag", "Ag", "Ag", "Ag", "Ag", "Ag", "Ag", "Ag", "Ag", "Ag", "Ag", "Ag", "Ag", "Ag", "Ag", "Ag", "Ag", "Ag", "Ag", "Ag", "Ag", "Ag", "Ag", "Ag", "Ag", "Ag", "Ag", "Ag", "Ag", "Ag", "Ag", "Ag", "Ag", "Ag", "Ag", "Ag", "Ag", "Ag", "Ag", "Ag", "Ag", "Ag", "Ag", "Ag", "Ag"], "positions_A": [[-30.143, 5.506, 21.521], [-30.15, 7.614, 22.972], [-28.318, 6.558, 19.993], [-31.961, 8.652, 21.48], [-31.991, 10.768, 22.931], [-30.114, 9.717, 19.97], [-26.48, 5.489, 21.498], [-26.477, 7.604, 22.952], [-24.71, 6.533, 19.896], [-28.313, 8.671, 21.524], [-28.31, 10.781, 22.972], [-26.519, 9.714, 19.946], [-22.837, 5.49, 21.441], [-22.813, 7.592, 22.899], [-21.052, 6.534, 19.838], [-24.654, 8.652, 21.48], [-24.646, 10.765, 22.93], [-22.877, 9.687, 19.886], [-19.176, 5.448, 21.354], [-19.186, 7.556, 22.818], [-17.358, 6.486, 19.708], [-21.011, 8.64, 21.397], [-20.992, 10.744, 22.85], [-19.24, 9.684, 19.758], [-15.546, 5.46, 21.357], [-15.526, 7.564, 22.823], [-13.652, 6.527, 19.831], [-17.358, 8.608, 21.355], [-17.358, 10.729, 22.813], [-15.482, 9.669, 19.763], [-11.862, 5.469, 21.42], [-11.894, 7.587, 22.87], [-9.99, 6.544, 19.9], [-13.71, 8.632, 21.379], [-13.716, 10.742, 22.831], [-11.816, 9.702, 19.866], [-2.583, 5.217, 17.461], [-1.297, 2.609, 17.425], [-0.012, 0.008, 17.418], [-5.161, 4.094, 17.449], [-3.873, 1.489, 17.469], [-9.038, 5.586, 17.455], [-7.745, 2.981, 17.44], [-6.451, 0.37, 17.437], [-11.602, 4.455, 17.439], [-10.322, 1.851, 17.452], [-15.478, 5.969, 17.451], [-14.179, 3.362, 17.436], [-12.885, 0.742, 17.419], [-18.052, 4.834, 17.47], [-16.765, 2.232, 17.452], [-20.65, 3.738, 17.459], [-19.344, 1.12, 17.477], [-1.935, 0.745, 15.386], [-0.645, 4.469, 15.386], [-21.286, 1.862, 15.386], [-4.515, 5.959, 15.386], [-3.225, 3.352, 15.386], [-8.386, 1.117, 15.386], [-7.095, 4.841, 15.386], [-5.805, 2.234, 15.386], [-10.966, 0.0, 15.386], [-9.676, 3.724, 15.386], [-14.836, 1.49, 15.386], [-13.546, 5.214, 15.386], [-12.256, 2.607, 15.386], [-17.416, 0.372, 15.386], [-16.126, 4.096, 15.386], [-19.996, 5.586, 15.386], [-18.706, 2.979, 15.386], [-1.29, 2.607, 13.276], [0.0, 0.0, 13.276], [-20.641, 3.724, 13.276], [-3.87, 1.49, 13.276], [-2.58, 5.214, 13.276], [-7.74, 2.979, 13.276], [-6.45, 0.372, 13.276], [-5.16, 4.096, 13.276], [-10.321, 1.862, 13.276], [-9.03, 5.586, 13.276], [-14.191, 3.352, 13.276], [-12.901, 0.745, 13.276], [-11.611, 4.469, 13.276], [-16.771, 2.234, 13.276], [-15.481, 5.959, 13.276], [-19.351, 1.117, 13.276], [-18.061, 4.841, 13.276], [-0.645, 4.469, 11.169], [-21.286, 1.862, 11.169], [-19.996, 5.586, 11.169], [-3.225, 3.352, 11.169], [-1.935, 0.745, 11.169], [-7.095, 4.841, 11.169], [-5.805, 2.234, 11.169], [-4.515, 5.959, 11.169], [-9.676, 3.724, 11.169], [-8.386, 1.117, 11.169], [-13.546, 5.214, 11.169], [-12.256, 2.607, 11.169], [-10.966, 0.0, 11.169], [-16.126, 4.096, 11.169], [-14.836, 1.49, 11.169], [-18.706, 2.979, 11.169], [-17.416, 0.372, 11.169], [0.0, 0.0, 9.06], [-20.641, 3.724, 9.06], [-19.351, 1.117, 9.06], [-2.58, 5.214, 9.06], [-1.29, 2.607, 9.06], [-6.45, 0.372, 9.06], [-5.16, 4.096, 9.06], [-3.87, 1.49, 9.06], [-9.03, 5.586, 9.06], [-7.74, 2.979, 9.06], [-12.901, 0.745, 9.06], [-11.611, 4.469, 9.06], [-10.321, 1.862, 9.06], [-15.481, 5.959, 9.06], [-14.191, 3.352, 9.06], [-18.061, 4.841, 9.06], [-16.771, 2.234, 9.06], [-21.286, 1.862, 7.0], [-19.996, 5.586, 7.0], [-18.706, 2.979, 7.0], [-1.935, 0.745, 7.0], [-0.645, 4.469, 7.0], [-5.805, 2.234, 7.0], [-4.515, 5.959, 7.0], [-3.225, 3.352, 7.0], [-8.386, 1.117, 7.0], [-7.095, 4.841, 7.0], [-12.256, 2.607, 7.0], [-10.966, 0.0, 7.0], [-9.676, 3.724, 7.0], [-14.836, 1.49, 7.0], [-13.546, 5.214, 7.0], [-17.416, 0.372, 7.0], [-16.126, 4.096, 7.0]]}, "structure_after_dft": {"cell_A": [[-0.0, 6.331, 0.0], [-21.931, 0.0, 0.0], [0.0, 0.0, 29.972]], "symbols": ["Sn", "S", "S", "Sn", "S", "S", "Sn", "S", "S", "Sn", "S", "S", "Sn", "S", "S", "Sn", "S", "S", "Sn", "S", "S", "Sn", "S", "S", "Sn", "S", "S", "Sn", "S", "S", "Sn", "S", "S", "Sn", "S", "S", "Ag", "Ag", "Ag", "Ag", "Ag", "Ag", "Ag", "Ag", "Ag", "Ag", "Ag", "Ag", "Ag", "Ag", "Ag", "Ag", "Ag", "Ag", "Ag", "Ag", "Ag", "Ag", "Ag", "Ag", "Ag", "Ag", "Ag", "Ag", "Ag", "Ag", "Ag", "Ag", "Ag", "Ag", "Ag", "Ag", "Ag", "Ag", "Ag", "Ag", "Ag", "Ag", "Ag", "Ag", "Ag", "Ag", "Ag", "Ag", "Ag", "Ag", "Ag", "Ag", "Ag", "Ag", "Ag", "Ag", "Ag", "Ag", "Ag", "Ag", "Ag", "Ag", "Ag", "Ag", "Ag", "Ag", "Ag", "Ag", "Ag", "Ag", "Ag", "Ag", "Ag", "Ag", "Ag", "Ag", "Ag", "Ag", "Ag", "Ag", "Ag", "Ag", "Ag", "Ag", "Ag", "Ag", "Ag", "Ag", "Ag", "Ag", "Ag", "Ag", "Ag", "Ag", "Ag", "Ag", "Ag", "Ag", "Ag", "Ag", "Ag", "Ag"], "positions_A": [[-30.15, 5.508, 21.429], [-30.151, 7.619, 22.878], [-28.342, 6.564, 19.896], [-31.962, 8.653, 21.381], [-32.0, 10.772, 22.83], [-30.126, 9.719, 19.878], [-26.491, 5.492, 21.369], [-26.484, 7.598, 22.834], [-24.727, 6.533, 19.77], [-28.325, 8.672, 21.419], [-28.308, 10.782, 22.864], [-26.542, 9.712, 19.84], [-22.845, 5.49, 21.334], [-22.813, 7.601, 22.778], [-21.076, 6.534, 19.718], [-24.663, 8.656, 21.366], [-24.661, 10.769, 22.812], [-22.895, 9.688, 19.777], [-19.179, 5.434, 21.194], [-19.218, 7.526, 22.68], [-17.34, 6.462, 19.519], [-21.019, 8.633, 21.261], [-20.985, 10.731, 22.709], [-19.262, 9.66, 19.593], [-15.553, 5.454, 21.249], [-15.504, 7.555, 22.725], [-13.648, 6.532, 19.731], [-17.356, 8.597, 21.248], [-17.373, 10.734, 22.696], [-15.453, 9.675, 19.637], [-11.866, 5.466, 21.303], [-11.898, 7.586, 22.753], [-9.99, 6.539, 19.793], [-13.716, 8.628, 21.266], [-13.715, 10.734, 22.715], [-11.814, 9.693, 19.764], [-2.592, 5.21, 17.449], [-1.312, 2.606, 17.387], [-0.02, 0.012, 17.366], [-5.166, 4.091, 17.418], [-3.884, 1.484, 17.469], [-9.028, 5.586, 17.444], [-7.747, 2.982, 17.409], [-6.456, 0.37, 17.391], [-11.586, 4.465, 17.411], [-10.31, 1.85, 17.445], [-15.465, 5.953, 17.437], [-14.155, 3.358, 17.402], [-12.878, 0.748, 17.383], [-18.056, 4.829, 17.452], [-16.753, 2.227, 17.436], [-20.672, 3.744, 17.426], [-19.35, 1.131, 17.492], [-1.935, 0.745, 15.376], [-0.645, 4.469, 15.376], [-21.286, 1.862, 15.376], [-4.515, 5.959, 15.376], [-3.225, 3.352, 15.376], [-8.386, 1.117, 15.376], [-7.095, 4.841, 15.376], [-5.805, 2.234, 15.376], [-10.966, 0.0, 15.376], [-9.676, 3.724, 15.376], [-14.836, 1.49, 15.376], [-13.546, 5.214, 15.376], [-12.256, 2.607, 15.376], [-17.416, 0.372, 15.376], [-16.126, 4.096, 15.376], [-19.996, 5.586, 15.376], [-18.706, 2.979, 15.376], [-1.29, 2.607, 13.296], [0.0, 0.0, 13.296], [-20.641, 3.724, 13.296], [-3.87, 1.49, 13.296], [-2.58, 5.214, 13.296], [-7.74, 2.979, 13.296], [-6.45, 0.372, 13.296], [-5.16, 4.096, 13.296], [-10.321, 1.862, 13.296], [-9.03, 5.586, 13.296], [-14.191, 3.352, 13.296], [-12.901, 0.745, 13.296], [-11.611, 4.469, 13.296], [-16.771, 2.234, 13.296], [-15.481, 5.959, 13.296], [-19.351, 1.117, 13.296], [-18.061, 4.841, 13.296], [-0.645, 4.469, 11.222], [-21.286, 1.862, 11.222], [-19.996, 5.586, 11.222], [-3.225, 3.352, 11.222], [-1.935, 0.745, 11.222], [-7.095, 4.841, 11.222], [-5.805, 2.234, 11.222], [-4.515, 5.959, 11.222], [-9.676, 3.724, 11.222], [-8.386, 1.117, 11.222], [-13.546, 5.214, 11.222], [-12.256, 2.607, 11.222], [-10.966, 0.0, 11.222], [-16.126, 4.096, 11.222], [-14.836, 1.49, 11.222], [-18.706, 2.979, 11.222], [-17.416, 0.372, 11.222], [0.0, 0.0, 9.15], [-20.641, 3.724, 9.15], [-19.351, 1.117, 9.15], [-2.58, 5.214, 9.15], [-1.29, 2.607, 9.15], [-6.45, 0.372, 9.15], [-5.16, 4.096, 9.15], [-3.87, 1.49, 9.15], [-9.03, 5.586, 9.15], [-7.74, 2.979, 9.15], [-12.901, 0.745, 9.15], [-11.611, 4.469, 9.15], [-10.321, 1.862, 9.15], [-15.481, 5.959, 9.15], [-14.191, 3.352, 9.15], [-18.061, 4.841, 9.15], [-16.771, 2.234, 9.15], [-21.286, 1.862, 7.114], [-19.996, 5.586, 7.114], [-18.706, 2.979, 7.114], [-1.935, 0.745, 7.114], [-0.645, 4.469, 7.114], [-5.805, 2.234, 7.114], [-4.515, 5.959, 7.114], [-3.225, 3.352, 7.114], [-8.386, 1.117, 7.114], [-7.095, 4.841, 7.114], [-12.256, 2.607, 7.114], [-10.966, 0.0, 7.114], [-9.676, 3.724, 7.114], [-14.836, 1.49, 7.114], [-13.546, 5.214, 7.114], [-17.416, 0.372, 7.114], [-16.126, 4.096, 7.114]]}}], "notes_on_the_results": {"notes": ["in the slab's own method the sheet's conduction edge lies at −0.09 eV from the Fermi level, so with 0.1 eV of smearing electrons enter that band and hold the Fermi level there; the electron barrier uses HSE06's edge with its spin–orbit shift, which lies at +0.23 eV from that one", "some of the sheet's atoms lie about a bond's length from the contact's, so mixed states may lie in its gap"]}, "run_times": ["starting structure from the learned potential PET-MAD, 2 runs (121 to 138 atoms): 63 to 72 s each on 16 vCPUs (AMD EPYC).", "r²SCAN+rVV10 relaxation in our DFT code, 2 runs (121 to 138 atoms): 1,130 to 1,394 s each on 60 vCPUs (Intel Xeon).", "r²SCAN+rVV10 single point in our DFT code, 2 runs (121 to 138 atoms): 251 to 594 s each on 60 vCPUs (AMD EPYC, Intel Xeon).", "r²SCAN+rVV10 single points on the whole and its two parts in our DFT code, 2 runs (121 to 138 atoms): 316 to 406 s each on 60 vCPUs (Intel Xeon)."]}